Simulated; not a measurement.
{"formula": "Rb2CrH5", "space_group": "P4/mmm", "property": "effective masses", "method": {"name": "r²SCAN without spin–orbit coupling or phonons, as the bare bands' conductivity masses, averaged over each edge's carriers at 300 K", "program": "The DFT code and BoltzTraP2 26.3.1", "known_error": "We have no test on magnets or on bands as narrow as its holes', whose masses depend strongly on the functional, and whose real carriers often hop as small polarons."}, "notes": ["A carrier's mass is the harmonic mean over directions.", "The distance to the next band is the least at one k-point, among the states within 0.1 eV of the edge.", "The moments are held in their order, which a real crystal may have lost at 300 K. Another order, even of nearly the same energy, can halve or double a heavy mass.", "Values are capped at 50 mₑ. A heavier mass is only rough, and the interpolation's noise can make it far too light.", "The remaining notes are on the crystal's structure and ground state.", "r²SCAN can choose the wrong magnetic order, or give one to a crystal that really has none."], "caution": "The crystal's structure or ground state is in some doubt; see the notes after the results.", "structure": {"cell": {"a": 6.297, "c": 3.646}, "sites": [["Rb", "2e", 0, 0.5, 0.5], ["Cr", "1a", 0, 0, 0], ["H", "1b", 0, 0, 0.5], ["H", "4j", 0.1951, 0.1951, 0]], "relaxed_in": "r²SCAN", "starting_structure": "a calculated one, made by putting other elements into a structure from the Materials Project or the Crystallography Open Database and relaxing it with the learned potential PET-OMat"}, "values": {"electron_mass_mₑ": 1.0, "electron_masses_by_direction_mₑ": {"in the ab plane": 11, "along c": 0.37}, "electron_density_of_states_mass_mₑ": 2.3, "effective_density_of_conduction_states_at_300_K_per_cm3": 8.9e+19, "distance_to_the_next_conduction_band_of_its_spin_eV": 0.67, "hole_mass_mₑ": "over 50", "hole_density_of_states_mass_mₑ": 30, "effective_density_of_valence_states_at_300_K_per_cm3": 4.2e+21, "distance_to_the_next_valence_band_of_its_spin_eV": 0.08}, "ground_state": {"method": "r²SCAN", "program": "dft", "energy_above_hull_meV_per_atom": 12, "magnetic_order": "antiferromagnetic"}, "notes_on_the_results": {"notes": ["Holes: 170 mₑ in all directions. Their density-of-states mass, with all bands and valleys, is 30.2 mₑ. At the edge's own wavevector, the next band of its spin lies 0.19 eV lower. Among the states within 0.1 eV of the edge, that vertical distance falls to about 0.08 eV.", "The magnetic cell is twice as large as the crystal's primitive cell. That folds the bands, so the next band can be the same one, brought from another wavevector.", "The remaining notes are on the crystal's structure and ground state.", "Without a U, the gap in r²SCAN of a compound with moments on an open d shell can be several times too narrow."]}, "run_times": {"this_property": ["r²SCAN single point with band energies, 5 runs (16 atoms, 150 k-points, spin-polarised): from 8 s (bands at 30 k-points) to 31 s (bands at 320 k-points) on 16 vCPUs, summing to 84 s.", "r²SCAN single point with band energies (16 atoms, 150 k-points, bands at 1 k-point, spin-polarised): 13 s on 4 vCPUs (AMD EPYC).", "BoltzTraP2, band interpolation and Boltzmann transport (16 atoms, 12 bands, 350 irreducible k-points): 5 s on 4 vCPUs (Intel Xeon).", "Together these used 24 vCPU-minutes."]}}